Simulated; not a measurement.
{"material": "amorphous MgSnO₃ on Ge", "family": "amorphous insulators on silicon, germanium and other cubic channels", "design": {"channel": "Ge", "host": "Sn", "guest": "Mg", "share": 0.5, "nitrogen": 0}, "what": "one cell of amorphous MgSnO₃", "formula": "Mg24Sn24O72", "method": "Quenched from the melt with the learned potential PET-MAD, which also gave the vibrations, and relaxed with its cell in r²SCAN (our DFT code). The gap with vibrations is from one snapshot, so its difference from the gap at rest is noisy. A gap is at Γ. It passes over one filled level for every 20 anions, and up to as many empty ones that are spread over fewer than ten atoms. The optical permittivity is from r²SCAN in VASP.", "check_against_measurements": {"summary": "This method failed its check, against internal photoemission from one group on 12 channels and photoemission from seven groups on silicon. Between channels, a change in the insulator's conduction edge over the channel's valence edge was 0.68 eV off (root mean square), where 0.5 was allowed and predicting no change gives 0.70. A change of insulator was 0.69 eV off for electrons, against 0.64, and 0.87 for holes, against 0.92. Without silica, both were about twice as far off as predicting no change. Against internal photoemission, the conduction edges of insulators other than silica lay 0.5 eV too low on silicon, on average, and 0.5 eV too high on germanium. Barriers for holes were 0.7 eV too high on average, and Al₂O₃'s and HfO₂'s on silicon 0.9 to 2.3 eV too high. Nine of the alloy channels weren't compared, SiGe among them. The channel's gap, which the barrier for electrons subtracts, is unchecked, as are the density, the permittivity and the bonds.", "properties": {}}, "caveats": ["By our own rule, a cell is partly crystallised if its cations' strongest Bragg peak is over half a perfect crystal's. Glassy ones have 0.15 to 0.4 of it, and some lie between.", "The hybrid's gaps of these glasses can miss those of real films by about 2 eV either way. Silica's is 9.9 eV against a measured 8.9 (Afanas'ev and Stesmans, 2000)."], "quench_ps": 14.7, "partly_crystallised": false, "density_g_cm3": 4.848, "optical_permittivity_zz": 3.435, "gap_ev": {"r2scan": 2.257, "hse06": 3.288, "dielectric_dependent_pbe0": 4.413, "dielectric_dependent_pbe0_with_vibrations": 4.27}, "cations": {"Mg": {"anions_around": 4.792, "median_bond_angstrom": 2.043}, "Sn": {"anions_around": 5.458, "median_bond_angstrom": 2.054}}, "largest_force_left_ev_angstrom": 0.037, "structure_from_learned_potential": {"lattice_angstrom": [[11.63, 0.0, 0.0], [0.0, 11.63, 0.0], [0.0, 0.0, 11.63]], "sites_fractional": [["O", 0.5733, 0.7739, 0.2253], ["Mg", 0.5937, 0.4001, 0.3148], ["O", 0.482, 0.8412, 0.7459], ["O", 0.1527, 0.176, 0.1382], ["Mg", 0.4124, 0.8096, 0.595], ["O", 0.892, 0.1995, 0.0406], ["Mg", 0.1089, 0.0746, 0.269], ["Sn", 0.9072, 0.3474, 0.9254], ["O", 0.7239, 0.0562, 0.1307], ["Mg", 0.0791, 0.9807, 0.8011], ["O", 0.6092, 0.5933, 0.5375], ["O", 0.3488, 0.8537, 0.2877], ["O", 0.303, 0.0962, 0.2828], ["Sn", 0.9385, 0.8657, 0.2785], ["O", 0.4605, 0.5194, 0.3476], ["O", 0.1547, 0.7258, 0.0802], ["O", 0.8876, 0.6947, 0.8469], ["O", 0.6608, 0.705, 0.0118], ["Sn", 0.7108, 0.23, 0.5254], ["Sn", 0.8463, 0.7962, 0.714], ["O", 0.2511, 0.6262, 0.295], ["O", 0.5931, 0.2241, 0.9332], ["O", 0.4715, 0.9511, 0.522], ["O", 0.8626, 0.1428, 0.5889], ["O", 0.0595, 0.1565, 0.4054], ["Mg", 0.9964, 0.6346, 0.1021], ["Sn", 0.3796, 0.8985, 0.8824], ["O", 0.6732, 0.6215, 0.7913], ["Mg", 0.1019, 0.3556, 0.1599], ["Mg", 0.4284, 0.2722, 0.548], ["O", 0.3533, 0.4246, 0.5814], ["Sn", 0.0952, 0.5732, 0.3455], ["O", 0.9159, 0.9482, 0.7765], ["Mg", 0.0523, 0.3269, 0.4096], ["Sn", 0.7737, 0.5917, 0.9379], ["O", 0.4308, 0.2527, 0.7203], ["O", 0.3265, 0.2428, 0.9819], ["Mg", 0.7396, 0.6518, 0.4436], ["O", 0.1064, 0.9189, 0.2031], ["Sn", 0.8448, 0.4505, 0.2411], ["O", 0.7286, 0.0172, 0.8988], ["O", 0.7718, 0.1618, 0.3801], ["O", 0.5691, 0.2976, 0.4576], ["Sn", 0.6048, 0.0651, 0.0092], ["O", 0.9647, 0.9125, 0.4441], ["Sn", 0.4177, 0.4276, 0.7505], ["O", 0.8086, 0.5891, 0.1316], ["Mg", 0.0191, 0.5651, 0.8271], ["O", 0.5874, 0.4096, 0.7135], ["Mg", 0.0621, 0.1611, 0.9941], ["Sn", 0.3152, 0.1206, 0.1162], ["O", 0.2866, 0.9749, 0.0276], ["O", 0.1056, 0.701, 0.4652], ["O", 0.0953, 0.2837, 0.5853], ["O", 0.7205, 0.9084, 0.6691], ["Sn", 0.3036, 0.1885, 0.8138], ["Mg", 0.2055, 0.4145, 0.9388], ["O", 0.1025, 0.0064, 0.6379], ["O", 0.3265, 0.144, 0.512], ["O", 0.8376, 0.2244, 0.8027], ["O", 0.2514, 0.363, 0.788], ["O", 0.0053, 0.4846, 0.4595], ["Mg", 0.2851, 0.6281, 0.0261], ["Sn", 0.3334, 0.4765, 0.2344], ["O", 0.0202, 0.9923, 0.9767], ["O", 0.9442, 0.3046, 0.2658], ["O", 0.7337, 0.5097, 0.3521], ["Sn", 0.3614, 0.9907, 0.4019], ["Sn", 0.8191, 0.1834, 0.2072], ["O", 0.0113, 0.5013, 0.2051], ["Mg", 0.6735, 0.2925, 0.8031], ["Mg", 0.448, 0.5518, 0.517], ["Mg", 0.1823, 0.416, 0.6414], ["O", 0.7468, 0.4192, 0.9133], ["O", 0.8284, 0.6438, 0.5983], ["O", 0.1988, 0.8515, 0.8596], ["O", 0.401, 0.0456, 0.8003], ["O", 0.4665, 0.3717, 0.1838], ["O", 0.4845, 0.1468, 0.111], ["O", 0.788, 0.3709, 0.5997], ["Mg", 0.505, 0.7577, 0.0648], ["Sn", 0.7943, 0.0619, 0.7393], ["O", 0.2388, 0.4658, 0.0932], ["Mg", 0.5488, 0.9889, 0.6734], ["Sn", 0.4355, 0.7028, 0.3073], ["O", 0.3957, 0.7311, 0.9332], ["O", 0.9681, 0.4137, 0.7749], ["O", 0.794, 0.7697, 0.3315], ["Sn", 0.7316, 0.7384, 0.1732], ["O", 0.1229, 0.5692, 0.6789], ["O", 0.409, 0.6343, 0.1471], ["O", 0.1505, 0.1293, 0.8443], ["O", 0.0682, 0.3321, 0.9883], ["O", 0.1957, 0.962, 0.4395], ["O", 0.4166, 0.7079, 0.4719], ["O", 0.5134, 0.9205, 0.9972], ["O", 0.0217, 0.7137, 0.2585], ["Mg", 0.0002, 0.6169, 0.573], ["Mg", 0.8529, 0.9937, 0.0222], ["Mg", 0.5186, 0.689, 0.8132], ["Sn", 0.1035, 0.8545, 0.5434], ["O", 0.9399, 0.5286, 0.9746], ["O", 0.3945, 0.6053, 0.7242], ["O", 0.2504, 0.8023, 0.6381], ["O", 0.9256, 0.0447, 0.253], ["O", 0.1898, 0.4029, 0.3178], ["O", 0.0083, 0.7714, 0.6607], ["O", 0.7218, 0.3322, 0.1967], ["Mg", 0.1914, 0.782, 0.2539], ["Mg", 0.9319, 0.2923, 0.6664], ["O", 0.8634, 0.8391, 0.1162], ["O", 0.1852, 0.5865, 0.8915], ["Mg", 0.909, 0.0746, 0.4349], ["Sn", 0.137, 0.8854, 0.0314], ["Sn", 0.2325, 0.68, 0.7552], ["Sn", 0.4839, 0.3165, 0.0255], ["Sn", 0.1604, 0.1278, 0.5374], ["Sn", 0.7061, 0.5197, 0.6517], ["O", 0.6461, 0.1408, 0.6691], ["O", 0.4439, 0.449, 0.9229]]}, "structure_after_r2scan": {"lattice_angstrom": [[11.565, -0.012, 0.092], [-0.012, 11.456, -0.034], [0.092, -0.034, 11.852]], "sites_fractional": [["O", 0.5754, 0.7734, 0.2235], ["Mg", 0.5929, 0.3964, 0.315], ["O", 0.479, 0.842, 0.7431], ["O", 0.153, 0.1766, 0.1375], ["Mg", 0.4122, 0.8108, 0.5926], ["O", 0.8906, 0.1963, 0.0415], ["Mg", 0.1102, 0.0773, 0.2693], ["Sn", 0.9053, 0.3444, 0.927], ["O", 0.7233, 0.0515, 0.1295], ["Mg", 0.0798, 0.9772, 0.799], ["O", 0.6074, 0.5948, 0.541], ["O", 0.3525, 0.857, 0.2865], ["O", 0.3037, 0.0968, 0.2805], ["Sn", 0.9405, 0.8656, 0.2797], ["O", 0.4597, 0.5176, 0.3448], ["O", 0.1584, 0.7242, 0.0801], ["O", 0.8894, 0.6939, 0.8431], ["O", 0.6686, 0.7081, 0.0146], ["Sn", 0.7105, 0.2304, 0.5278], ["Sn", 0.8458, 0.7955, 0.7141], ["O", 0.2527, 0.6286, 0.2952], ["O", 0.592, 0.2258, 0.9314], ["O", 0.4692, 0.9573, 0.523], ["O", 0.8618, 0.1426, 0.589], ["O", 0.0592, 0.1564, 0.4062], ["Mg", 0.9984, 0.6342, 0.105], ["Sn", 0.3829, 0.8977, 0.8846], ["O", 0.6749, 0.6253, 0.7927], ["Mg", 0.1013, 0.355, 0.1584], ["Mg", 0.4271, 0.2729, 0.5486], ["O", 0.3524, 0.4269, 0.5833], ["Sn", 0.0951, 0.5733, 0.3455], ["O", 0.9148, 0.9482, 0.7787], ["Mg", 0.0509, 0.3272, 0.4076], ["Sn", 0.7755, 0.5932, 0.9364], ["O", 0.428, 0.2514, 0.7163], ["O", 0.3261, 0.2406, 0.9806], ["Mg", 0.7387, 0.6524, 0.4446], ["O", 0.1083, 0.9216, 0.1995], ["Sn", 0.8439, 0.4488, 0.2435], ["O", 0.7283, 0.0167, 0.8982], ["O", 0.7696, 0.1619, 0.3827], ["O", 0.5693, 0.2987, 0.4609], ["Sn", 0.6065, 0.0671, 0.0091], ["O", 0.9669, 0.9108, 0.4431], ["Sn", 0.4152, 0.4293, 0.7495], ["O", 0.8069, 0.5845, 0.1371], ["Mg", 0.0202, 0.5639, 0.8298], ["O", 0.5858, 0.4123, 0.7173], ["Mg", 0.063, 0.159, 0.9954], ["Sn", 0.3161, 0.1194, 0.1164], ["O", 0.2868, 0.9734, 0.0266], ["O", 0.1063, 0.6959, 0.4679], ["O", 0.0932, 0.2855, 0.5852], ["O", 0.7206, 0.9082, 0.6694], ["Sn", 0.3033, 0.1881, 0.815], ["Mg", 0.206, 0.414, 0.9397], ["O", 0.1025, 0.0065, 0.6377], ["O", 0.3236, 0.1487, 0.5052], ["O", 0.8372, 0.2231, 0.8034], ["O", 0.2492, 0.3627, 0.7893], ["O", 0.0001, 0.4842, 0.4565], ["Mg", 0.2898, 0.626, 0.0218], ["Sn", 0.3329, 0.4785, 0.2309], ["O", 0.02, 0.9885, 0.974], ["O", 0.9435, 0.301, 0.2644], ["O", 0.7327, 0.5067, 0.3559], ["Sn", 0.3628, 0.9941, 0.4006], ["Sn", 0.8174, 0.1793, 0.2089], ["O", 0.0112, 0.5011, 0.2072], ["Mg", 0.6729, 0.2934, 0.8018], ["Mg", 0.4477, 0.5509, 0.5111], ["Mg", 0.1828, 0.4149, 0.6448], ["O", 0.7449, 0.4197, 0.9153], ["O", 0.8273, 0.6455, 0.5987], ["O", 0.2022, 0.848, 0.8588], ["O", 0.4052, 0.047, 0.8052], ["O", 0.4661, 0.3735, 0.1788], ["O", 0.4851, 0.1489, 0.1098], ["O", 0.7868, 0.3719, 0.6039], ["Mg", 0.5092, 0.7572, 0.0647], ["Sn", 0.7929, 0.0614, 0.739], ["O", 0.239, 0.465, 0.0924], ["Mg", 0.5422, 0.9951, 0.6755], ["Sn", 0.4362, 0.7034, 0.3055], ["O", 0.4028, 0.7299, 0.9353], ["O", 0.967, 0.412, 0.7794], ["O", 0.7946, 0.7699, 0.331], ["Sn", 0.735, 0.7374, 0.1748], ["O", 0.1206, 0.5686, 0.682], ["O", 0.4095, 0.6344, 0.1465], ["O", 0.15, 0.1269, 0.8457], ["O", 0.0665, 0.3319, 0.9894], ["O", 0.1977, 0.9611, 0.4396], ["O", 0.4202, 0.7107, 0.4678], ["O", 0.5145, 0.9212, 0.9973], ["O", 0.0272, 0.7151, 0.2604], ["Mg", 0.0001, 0.6135, 0.5746], ["Mg", 0.8523, 0.9897, 0.0173], ["Mg", 0.5181, 0.69, 0.8096], ["Sn", 0.1045, 0.853, 0.5416], ["O", 0.939, 0.5314, 0.9765], ["O", 0.3916, 0.6076, 0.7262], ["O", 0.2491, 0.8014, 0.6356], ["O", 0.9243, 0.0441, 0.2581], ["O", 0.1894, 0.4032, 0.3151], ["O", 0.0079, 0.7726, 0.6588], ["O", 0.7204, 0.3291, 0.1991], ["Mg", 0.1959, 0.7848, 0.2485], ["Mg", 0.9311, 0.2927, 0.6681], ["O", 0.8703, 0.8359, 0.1179], ["O", 0.1861, 0.587, 0.8909], ["Mg", 0.9069, 0.0738, 0.4358], ["Sn", 0.1363, 0.8839, 0.0305], ["Sn", 0.2302, 0.6826, 0.755], ["Sn", 0.4814, 0.3198, 0.0223], ["Sn", 0.1579, 0.128, 0.5363], ["Sn", 0.7042, 0.5228, 0.6531], ["O", 0.6451, 0.1437, 0.6714], ["O", 0.437, 0.4505, 0.9204]]}, "run_times": ["r²SCAN and HSE06 on the channel's crystal in our DFT code (8 atoms): 44 s on 16 vCPUs (Intel Xeon).", "melt, quench and vibrations of the glass with PET-MAD, 6 runs (120 atoms): 2,056 to 3,907 s each on 4 vCPUs (AMD EPYC).", "r²SCAN relaxation of the glass in our DFT code, 6 runs (120 atoms): 142 to 683 s each on 16 vCPUs (AMD EPYC, Intel Xeon).", "levels of the glass in our DFT code, once with HSE06 and twice with dielectric-dependent PBE0, 6 runs (120 atoms): 348 to 706 s each on 16 vCPUs (AMD EPYC, Intel Xeon).", "melt and quench of the insulator on the channel with PET-MAD, 10 runs (249 atoms): 599 to 1,864 s each on 16 vCPUs (AMD EPYC, Intel Xeon).", "r²SCAN relaxation of the stack in our DFT code, 10 runs (249 atoms): 312 to 778 s each on 16 vCPUs (AMD EPYC, Intel Xeon)."]}